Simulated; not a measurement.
{"material": "Pd(001) on La-ended La₂SiO₅(010) (X1 oxyorthosilicate structure)", "family": "metal films on oxides and halides", "design": {"metal": "Pd(001)", "substrate": "La2SiO5(010):La"}, "interface": "Pd(001) on La-ended La₂SiO₅(010) (X1 oxyorthosilicate structure)", "metal_structure": "fcc", "model": "A clean film on a clean face, at 0 K. It is strained to a common cell with at least six of its atoms to a layer, and never to a smaller one or a multiple of that, even where the two lattices match, so it usually meets the face at many different sites. The work of adhesion is the work to part them, or twice the metal's surface energy if that is less. The contact angle follows from it by the Young–Dupré equation.", "method": "r²SCAN+rVV10 with PAW at 450 eV, in the DFT code. The learned potential PET-MAD searched for the face's reconstruction and the film's placing, and DFT relaxed the lowest that it found, with the ceramic's lower half held and the film's outer layers rigid. There is no dipole correction. Each material's crystal and surface energy, and an insulator's band edges, were calculated once beforehand, and aren't among this design's timed runs.", "check_against_measurements": {"summary": "The work of adhesion was compared with published wetting, mostly read at second hand (Harding 1970, Ogino 1973, Li 1992, Gladkikh 2015, and others). Nearly all is of liquid drops, whose works were divided by 0.78, the median ratio of the liquids' measured tensions to the calculated surface energies. On 46 pairs, changes were 0.73 J/m² off, against 0.84 for predicting none, but changes of substrate alone were no better than predicting none, and Fe, Co and Ni on silica came out about 1 J/m² too low. So the least change is supported only for a change of metal. A single contact angle, fitted to all pairs, does better, at 0.60. Pairs that reacted in the laboratory were left out, though some are allowed here, such as Ti on MgO. The angle was not scored, and the height and the barrier are unchecked. Three pairs that were found later, on Y₂O₃ and BaTiO₃, were missed by 0.4 to 0.6 J/m², and leave those figures nearly as they are. Only 16 of the listed crystals were compared, so the rest are unchecked, as are films of Sb, Bi and compounds.", "properties": {"work of adhesion": {"bar": "missed, with an error in a change of 0.73 J/m² where at most 0.45 was allowed, and 73% of signs right where 80% were needed", "least_change_taken_as_resolved": "0.8 J/m²"}}, "failed": {"a work of adhesion's change between two substrates": "an error in a change of 0.68 J/m², against a bar of 0.45 and 0.60 for predicting no change"}}, "known_limit": "The work to part is the strained film's, while the metal's surface energy is the unstrained one. The contact angle, the cap on the work of adhesion and any interface energy therefore mix the two, and may be biased where the strain changes the film's area by over 5%, as it does in this cell. The size of that bias wasn't calculated.", "warnings": ["This face's ending names its highest atoms, or an ionic crystal's highest cation, which needn't make up its whole outer plane."], "caution": "Some of these results are doubtful; see the notes after them.", "work_of_adhesion_J_per_m2": 1.15, "work_to_part_J_per_m2": 1.15, "work_to_part_before_sides_relax_J_per_m2": 1.62, "work_to_part_by_PET_MAD_J_per_m2": 0.76, "given_back_as_sides_relax_J_per_m2": {"film": 0.12, "ceramic": 0.35}, "contact_angle_degrees": 117, "metal_surface_energy_J_per_m2": 2.1, "ceramic_surface_energy_mean_of_both_faces_J_per_m2": 1.41, "first_layer_above_highest_ceramic_atom_angstrom": 1.58, "first_layer_to_nearest_ceramic_atom": {"Pd–La": {"least_angstrom": 2.67, "mean_angstrom": 3.18, "film_atoms": 15, "film_atoms_near_the_least": 7, "near_means_within_angstrom": 0.35}, "Pd–O": {"least_angstrom": 2.08, "mean_angstrom": 2.78, "film_atoms": 15, "film_atoms_near_the_least": 7, "near_means_within_angstrom": 0.35}, "Pd–Si": {"least_angstrom": 4.45, "mean_angstrom": 5.31, "film_atoms": 15, "film_atoms_near_the_least": 4, "near_means_within_angstrom": 0.35}}, "in_the_top_angstrom_of_a_cell_of_the_bare_face": "2 La and 4 O", "area_angstrom2": 123.8, "film_principal_strains": [0.0683, 0.0205], "angle_as_laid_between_film_shortest_in_plane_bond_and_face_shortest_repeat_degrees": 0.0, "k_mesh": [3, 2, 1], "electron_barrier_with_HSE06_edges_eV": 3.17, "ceramic_HSE06_gap_on_its_mesh_eV": 6.28, "barrier_range_over_the_middle_atoms_eV": 0.75, "barrier_definition": "The bulk's HSE06 conduction edge, lined up on the electrostatic potential at the slab's middle atoms, less the slab's r²SCAN+rVV10 Fermi level. The range is the span of those atoms' line-ups. That span is between single sites of a thin, relaxed slab, and isn't the mean's error. In 173 test designs the innermost atoms alone moved the mean by at most about 0.25 eV.", "bulk_HSE06_and_r2SCAN_edges_seconds_on_16_CPUs": 377, "crystals": ["La₂SiO₅ is indexed in P21/c, with a = 9.288 Å, b = 7.463 Å, c = 7.031 Å, β = 108.5°, as DFT relaxed it. It started from the Materials Project's entry mp-5152, which PET-MAD relaxed first."], "structure_relaxed_by_PET_MAD": {"cell_angstrom": [[2.953, 8.806, 0.0], [-14.063, 0.0, 0.0], [0.0, 0.0, 33.044]], "elements": ["La", "La", "O", "O", "O", "O", "La", "La", "O", "O", "O", "O", "La", "La", "O", "O", "O", "O", "La", "La", "Si", "Si", "O", "O", "O", "O", "O", "O", "O", "O", "Si", "Si", "La", "La", "O", "O", "O", "O", "La", "La", "O", "O", "O", "O", "La", "La", "O", "O", "O", "O", "La", "La", "Si", "Si", "O", "O", "O", "O", "O", "O", "O", "O", "Si", "Si", "La", "La", "O", "O", "O", "O", "La", "La", "O", "O", "O", "O", "La", "La", "O", "O", "O", "O", "La", "La", "Si", "Si", "O", "O", "O", "O", "O", "O", "O", "O", "Si", "Si", "La", "La", "O", "O", "O", "O", "La", "La", "O", "O", "O", "O", "La", "La", "O", "O", "O", "O", "La", "La", "Si", "Si", "O", "O", "O", "O", "O", "O", "O", "O", "Si", "Si", "Pd", "Pd", "Pd", "Pd", "Pd", "Pd", "Pd", "Pd", "Pd", "Pd", "Pd", "Pd", "Pd", "Pd", "Pd", "Pd", "Pd", "Pd", "Pd", "Pd", "Pd", "Pd", "Pd", "Pd", "Pd", "Pd", "Pd", "Pd", "Pd", "Pd", "Pd", "Pd", "Pd", "Pd", "Pd", "Pd", "Pd", "Pd", "Pd", "Pd", "Pd", "Pd", "Pd", "Pd", "Pd", "Pd", "Pd", "Pd", "Pd", "Pd", "Pd", "Pd", "Pd", "Pd", "Pd", "Pd", "Pd", "Pd", "Pd", "Pd"], "positions_angstrom": [[-3.732, 4.322, 19.951], [-10.817, 4.32, 19.863], [-1.56, 5.418, 19.823], [-8.828, 5.693, 19.712], [-12.819, 3.043, 19.777], [-6.125, 4.092, 20.378], [-1.606, 7.773, 19.547], [-8.849, 8.024, 19.546], [-2.954, 0.537, 18.615], [-9.914, 0.622, 18.748], [-3.88, 8.023, 19.869], [-11.203, 8.013, 19.817], [1.834, 7.657, 17.875], [-5.12, 7.723, 18.05], [-2.51, 3.211, 18.103], [-9.453, 3.248, 18.062], [-4.874, 5.32, 18.088], [-11.95, 5.289, 18.013], [-0.106, 4.179, 18.39], [-7.26, 4.52, 18.389], [-2.64, 1.684, 17.545], [-9.627, 1.695, 17.591], [-0.355, 6.69, 17.5], [-7.346, 6.857, 17.539], [-2.725, 7.768, 17.236], [-9.77, 7.798, 17.224], [-1.282, 1.237, 16.742], [-8.301, 1.172, 16.776], [-3.812, 1.798, 16.386], [-10.82, 1.764, 16.444], [-1.525, 6.988, 16.395], [-8.536, 7.029, 16.422], [-4.037, 4.259, 16.133], [-11.037, 4.232, 16.115], [0.771, 3.366, 16.107], [-6.291, 3.401, 16.159], [-1.968, 5.524, 15.843], [-8.902, 5.503, 15.984], [-6.036, 0.979, 15.769], [-13.07, 0.989, 15.755], [2.244, 7.98, 15.088], [-4.772, 7.986, 15.079], [-1.137, 7.968, 15.167], [-8.198, 7.948, 15.138], [-2.534, 0.982, 14.339], [-9.552, 0.959, 14.376], [-5.189, 5.448, 14.255], [-12.211, 5.445, 14.26], [-2.713, 3.347, 14.198], [-9.733, 3.355, 14.22], [-0.492, 4.314, 14.311], [-7.508, 4.31, 14.321], [2.037, 7.011, 13.823], [-4.991, 7.014, 13.821], [-0.323, 1.807, 13.769], [-7.349, 1.813, 13.78], [-4.895, 1.163, 13.52], [-11.921, 1.172, 13.522], [0.792, 7.564, 12.918], [-6.239, 7.574, 12.923], [-3.758, 6.973, 12.735], [-10.787, 6.977, 12.744], [-6.136, 1.774, 12.667], [-13.168, 1.774, 12.667], [-3.652, 4.519, 12.341], [-10.683, 4.519, 12.341], [-1.386, 5.406, 12.32], [-8.417, 5.406, 12.32], [1.079, 3.354, 12.268], [-5.952, 3.354, 12.268], [-1.549, 7.832, 12.122], [-8.58, 7.832, 12.122], [-2.99, 0.889, 11.376], [-10.022, 0.889, 11.376], [-6.418, 0.857, 11.379], [-13.449, 0.857, 11.379], [1.971, 7.651, 10.564], [-5.06, 7.651, 10.564], [-2.279, 3.325, 10.448], [-9.311, 3.325, 10.448], [-4.884, 5.282, 10.501], [-11.915, 5.282, 10.501], [-0.143, 4.609, 10.467], [-7.174, 4.609, 10.467], [-2.63, 1.766, 10.079], [-9.661, 1.766, 10.079], [-0.251, 7.083, 9.864], [-7.282, 7.083, 9.864], [-2.692, 7.59, 10.015], [-9.723, 7.59, 10.015], [-1.452, 0.983, 9.232], [-8.483, 0.983, 9.232], [-3.824, 1.915, 8.947], [-10.855, 1.915, 8.947], [-1.599, 7.104, 8.93], [-8.63, 7.104, 8.93], [-3.837, 4.381, 8.369], [-10.868, 4.381, 8.369], [0.756, 3.578, 8.479], [-6.275, 3.578, 8.479], [-1.644, 5.584, 8.367], [-8.675, 5.584, 8.367], [-6.09, 1.282, 8.968], [-13.122, 1.282, 8.968], [-11.491, 6.842, 8.183], [-4.46, 6.842, 8.183], [-1.712, 8.224, 7.728], [-8.743, 8.224, 7.728], [-2.443, 0.858, 6.802], [-9.475, 0.858, 6.802], [-4.929, 5.086, 6.354], [-11.961, 5.086, 6.354], [-2.054, 3.192, 6.811], [-9.086, 3.192, 6.811], [-0.308, 4.484, 6.644], [-7.34, 4.484, 6.644], [-11.773, 6.706, 6.583], [-4.742, 6.706, 6.583], [0.258, 0.803, 6.786], [-6.774, 0.803, 6.786], [-4.415, 0.568, 5.5], [-11.446, 0.568, 5.5], [0.946, 7.459, 6.141], [-6.086, 7.459, 6.141], [-3.341, 7.233, 5.8], [-10.372, 7.233, 5.8], [-2.617, 8.622, 6.276], [-9.649, 8.622, 6.276], [-0.782, 5.56, 21.808], [-0.876, 2.658, 21.92], [2.153, 8.546, 21.721], [-3.571, 5.838, 22.13], [-3.632, 2.47, 22.015], [-0.685, 8.52, 22.034], [-6.338, 5.678, 21.849], [-6.429, 2.654, 21.845], [-3.629, 8.637, 21.827], [-9.094, 5.668, 21.862], [-9.266, 2.657, 21.94], [-6.398, 8.564, 21.976], [2.006, 5.74, 21.969], [-12.199, 2.517, 21.755], [-9.159, 8.572, 22.16], [0.653, 7.065, 23.794], [0.598, 4.162, 23.724], [0.535, 1.252, 23.814], [-2.122, 7.127, 23.834], [-2.215, 4.135, 23.756], [-2.174, 1.144, 23.773], [-5.013, 7.145, 23.829], [-5.009, 4.138, 23.741], [-5.126, 1.184, 23.784], [-7.746, 7.04, 23.808], [-7.82, 4.151, 23.755], [-7.855, 1.252, 23.756], [-10.599, 7.058, 23.803], [-10.659, 4.162, 23.707], [-10.7, 1.305, 23.789], [-0.775, 5.624, 25.598], [-0.822, 2.688, 25.598], [2.084, 8.559, 25.598], [-3.588, 5.624, 25.598], [-3.634, 2.688, 25.598], [-0.729, 8.559, 25.598], [-6.4, 5.624, 25.598], [-6.447, 2.688, 25.598], [-3.541, 8.559, 25.598], [-9.213, 5.624, 25.598], [-9.26, 2.688, 25.598], [-6.354, 8.559, 25.598], [2.037, 5.624, 25.598], [-12.072, 2.688, 25.598], [-9.166, 8.559, 25.598], [0.654, 7.091, 27.544], [0.608, 4.156, 27.544], [0.561, 1.221, 27.544], [-2.158, 7.091, 27.544], [-2.205, 4.156, 27.544], [-2.252, 1.221, 27.544], [-4.971, 7.091, 27.544], [-5.017, 4.156, 27.544], [-5.064, 1.221, 27.544], [-7.783, 7.091, 27.544], [-7.83, 4.156, 27.544], [-7.877, 1.221, 27.544], [-10.596, 7.091, 27.544], [-10.642, 4.156, 27.544], [-10.689, 1.221, 27.544]]}, "structure_relaxed_by_DFT": {"cell_angstrom": [[2.953, 8.806, 0.0], [-14.063, 0.0, 0.0], [0.0, 0.0, 33.044]], "elements": ["La", "La", "O", "O", "O", "O", "La", "La", "O", "O", "O", "O", "La", "La", "O", "O", "O", "O", "La", "La", "Si", "Si", "O", "O", "O", "O", "O", "O", "O", "O", "Si", "Si", "La", "La", "O", "O", "O", "O", "La", "La", "O", "O", "O", "O", "La", "La", "O", "O", "O", "O", "La", "La", "Si", "Si", "O", "O", "O", "O", "O", "O", "O", "O", "Si", "Si", "La", "La", "O", "O", "O", "O", "La", "La", "O", "O", "O", "O", "La", "La", "O", "O", "O", "O", "La", "La", "Si", "Si", "O", "O", "O", "O", "O", "O", "O", "O", "Si", "Si", "La", "La", "O", "O", "O", "O", "La", "La", "O", "O", "O", "O", "La", "La", "O", "O", "O", "O", "La", "La", "Si", "Si", "O", "O", "O", "O", "O", "O", "O", "O", "Si", "Si", "Pd", "Pd", "Pd", "Pd", "Pd", "Pd", "Pd", "Pd", "Pd", "Pd", "Pd", "Pd", "Pd", "Pd", "Pd", "Pd", "Pd", "Pd", "Pd", "Pd", "Pd", "Pd", "Pd", "Pd", "Pd", "Pd", "Pd", "Pd", "Pd", "Pd", "Pd", "Pd", "Pd", "Pd", "Pd", "Pd", "Pd", "Pd", "Pd", "Pd", "Pd", "Pd", "Pd", "Pd", "Pd", "Pd", "Pd", "Pd", "Pd", "Pd", "Pd", "Pd", "Pd", "Pd", "Pd", "Pd", "Pd", "Pd", "Pd", "Pd"], "positions_angstrom": [[-3.738, 4.368, 19.886], [-10.79, 4.28, 19.819], [-1.562, 5.442, 19.788], [-8.843, 5.698, 19.667], [-12.784, 3.04, 19.727], [-6.111, 4.073, 20.311], [-1.588, 7.779, 19.507], [-8.817, 8.03, 19.503], [-2.928, 0.542, 18.633], [-9.885, 0.629, 18.757], [-3.837, 7.972, 19.818], [-11.136, 8.17, 19.764], [1.849, 7.678, 17.852], [-5.115, 7.725, 17.989], [-2.504, 3.213, 18.102], [-9.444, 3.246, 18.051], [-4.878, 5.334, 18.04], [-11.932, 5.297, 18.034], [-0.099, 4.196, 18.334], [-7.254, 4.53, 18.307], [-2.625, 1.681, 17.548], [-9.611, 1.688, 17.582], [-0.332, 6.708, 17.491], [-7.336, 6.88, 17.517], [-2.703, 7.771, 17.226], [-9.759, 7.804, 17.207], [-1.268, 1.237, 16.745], [-8.284, 1.173, 16.772], [-3.807, 1.779, 16.398], [-10.812, 1.751, 16.447], [-1.509, 6.982, 16.378], [-8.53, 7.031, 16.396], [-4.016, 4.233, 16.107], [-11.02, 4.217, 16.105], [0.783, 3.366, 16.12], [-6.286, 3.388, 16.172], [-1.93, 5.492, 15.882], [-8.875, 5.485, 16.009], [-6.028, 0.968, 15.743], [-13.063, 0.984, 15.73], [2.227, 7.973, 15.115], [-4.792, 7.972, 15.111], [-1.147, 7.947, 15.133], [-8.212, 7.939, 15.103], [-2.525, 0.973, 14.334], [-9.546, 0.958, 14.359], [-5.199, 5.436, 14.268], [-12.215, 5.436, 14.277], [-2.712, 3.352, 14.193], [-9.734, 3.364, 14.219], [-0.481, 4.309, 14.287], [-7.501, 4.304, 14.299], [2.034, 7.005, 13.837], [-4.994, 7.006, 13.836], [-0.32, 1.81, 13.775], [-7.348, 1.814, 13.783], [-4.895, 1.159, 13.522], [-11.918, 1.172, 13.521], [0.796, 7.565, 12.927], [-6.235, 7.578, 12.933], [-3.751, 6.97, 12.762], [-10.78, 6.972, 12.769], [-6.136, 1.774, 12.667], [-13.168, 1.774, 12.667], [-3.652, 4.519, 12.341], [-10.683, 4.519, 12.341], [-1.386, 5.406, 12.32], [-8.417, 5.406, 12.32], [1.079, 3.354, 12.268], [-5.952, 3.354, 12.268], [-1.549, 7.832, 12.122], [-8.58, 7.832, 12.122], [-2.99, 0.889, 11.376], [-10.022, 0.889, 11.376], [-6.418, 0.857, 11.379], [-13.449, 0.857, 11.379], [1.971, 7.651, 10.564], [-5.06, 7.651, 10.564], [-2.279, 3.325, 10.448], [-9.311, 3.325, 10.448], [-4.884, 5.282, 10.501], [-11.915, 5.282, 10.501], [-0.143, 4.609, 10.467], [-7.174, 4.609, 10.467], [-2.63, 1.766, 10.079], [-9.661, 1.766, 10.079], [-0.251, 7.083, 9.864], [-7.282, 7.083, 9.864], [-2.692, 7.59, 10.015], [-9.723, 7.59, 10.015], [-1.452, 0.983, 9.232], [-8.483, 0.983, 9.232], [-3.824, 1.915, 8.947], [-10.855, 1.915, 8.947], [-1.599, 7.104, 8.93], [-8.63, 7.104, 8.93], [-3.837, 4.381, 8.369], [-10.868, 4.381, 8.369], [0.756, 3.578, 8.479], [-6.275, 3.578, 8.479], [-1.644, 5.584, 8.367], [-8.675, 5.584, 8.367], [-6.09, 1.282, 8.968], [-13.122, 1.282, 8.968], [-11.491, 6.842, 8.183], [-4.46, 6.842, 8.183], [-1.712, 8.224, 7.728], [-8.743, 8.224, 7.728], [-2.443, 0.858, 6.802], [-9.475, 0.858, 6.802], [-4.929, 5.086, 6.354], [-11.961, 5.086, 6.354], [-2.054, 3.192, 6.811], [-9.086, 3.192, 6.811], [-0.308, 4.484, 6.644], [-7.34, 4.484, 6.644], [-11.773, 6.706, 6.583], [-4.742, 6.706, 6.583], [0.258, 0.803, 6.786], [-6.774, 0.803, 6.786], [-4.415, 0.568, 5.5], [-11.446, 0.568, 5.5], [0.946, 7.459, 6.141], [-6.086, 7.459, 6.141], [-3.341, 7.233, 5.8], [-10.372, 7.233, 5.8], [-2.617, 8.622, 6.276], [-9.649, 8.622, 6.276], [-0.762, 5.539, 21.769], [-0.877, 2.66, 21.887], [2.131, 8.514, 21.674], [-3.589, 5.82, 22.123], [-3.643, 2.526, 22.014], [-0.694, 8.587, 21.997], [-6.37, 5.676, 21.797], [-6.474, 2.638, 21.79], [-3.677, 8.614, 21.789], [-9.111, 5.692, 21.841], [-9.279, 2.627, 21.922], [-6.416, 8.566, 21.91], [2.008, 5.735, 21.924], [-12.217, 2.494, 21.734], [-9.166, 8.562, 22.136], [0.645, 7.089, 23.728], [0.608, 4.171, 23.672], [0.524, 1.252, 23.757], [-2.107, 7.142, 23.758], [-2.204, 4.135, 23.712], [-2.174, 1.162, 23.738], [-5.035, 7.154, 23.772], [-5.038, 4.145, 23.704], [-5.142, 1.185, 23.737], [-7.747, 7.037, 23.756], [-7.835, 4.151, 23.696], [-7.849, 1.236, 23.721], [-10.612, 7.055, 23.749], [-10.668, 4.149, 23.65], [-10.702, 1.28, 23.747], [-0.779, 5.623, 25.514], [-0.826, 2.688, 25.514], [2.08, 8.559, 25.514], [-3.592, 5.623, 25.514], [-3.638, 2.688, 25.514], [-0.733, 8.559, 25.514], [-6.404, 5.623, 25.514], [-6.451, 2.688, 25.514], [-3.545, 8.559, 25.514], [-9.217, 5.623, 25.514], [-9.264, 2.688, 25.514], [-6.358, 8.559, 25.514], [2.033, 5.623, 25.514], [-12.076, 2.688, 25.514], [-9.17, 8.559, 25.514], [0.65, 7.091, 27.46], [0.604, 4.156, 27.46], [0.557, 1.22, 27.46], [-2.162, 7.091, 27.46], [-2.209, 4.156, 27.46], [-2.256, 1.22, 27.46], [-4.975, 7.091, 27.46], [-5.021, 4.156, 27.46], [-5.068, 1.22, 27.46], [-7.787, 7.091, 27.46], [-7.834, 4.156, 27.46], [-7.881, 1.22, 27.46], [-10.6, 7.091, 27.46], [-10.646, 4.156, 27.46], [-10.693, 1.22, 27.46]]}, "notes_on_the_results": {"warnings": ["The ceramic's top, from which the height is taken, is at its highest O, and 0.54 Å above the bare face's. Of the atoms in its outer 1 Å, 1 of 8 O has risen by 0.56 Å, 1 of 4 La has risen by 0.11 Å and 1 of 8 O has sunk by 0.14 Å. The rest have kept their heights within 0.1 Å."]}, "run_times": ["search of a film's placings with PET-MAD (188 atoms): 237 s on 16 vCPUs (AMD EPYC).", "r²SCAN+rVV10 relaxation of a slab, 5 runs (60 to 188 atoms): 59 to 2,091 s each on 16 vCPUs (AMD EPYC, Intel Xeon).", "r²SCAN+rVV10 levels of a slab (188 atoms): 276 s on 16 vCPUs (Intel Xeon)."]}